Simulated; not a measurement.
{"formula": "CaPbO3", "space_group": "Pnma", "property": "phonon spectrum", "method": {"name": "harmonic phonons by finite displacements in r²SCAN", "program": "Our DFT code for the forces and phonopy 4.13 for the interpolation, with our own scripts for the force constants and sums", "known_error": "In our tests of r²SCAN, 11 of 136 crystals with a measured structure had an imaginary mode, and in 7 crystals whose lowest mode was at 20i to 73i cm⁻¹, VASP's lay within 9 cm⁻¹ of it."}, "notes": ["The LO–TO splitting is from Born charges and ε∞ found by perturbation theory in our DFT code with r²SCAN.", "The optical frequencies at Γ are without the shift of the longitudinal modes.", "The zone's boundary is listed only where a wave doubles the cell.", "A negative frequency is an imaginary one.", "Wavevectors q are in the reciprocal axes of the conventional cell.", "The vibrations are calculated without spin–orbit coupling, which can shift them with such heavy atoms.", "The remaining notes are on the crystal's structure and ground state.", "A real form can lie above another if it is made at high pressure or temperature. DFT can also misrank two forms, as r²SCAN puts rutile above anatase, and hcp Co above bcc.", "The gap in r²SCAN is typically 20 to 30% too narrow, by our tests."], "caution": "Some of these results are doubtful; see the notes after them.", "structure": {"cell": {"a": 5.91, "b": 8.172, "c": 5.664}, "sites": [["Ca", "4c", 0.0607, 0.25, 0.4819], ["Pb", "4a", 0, 0, 0], ["O", "4c", 0.4406, 0.25, 0.6267], ["O", "8d", 0.1953, 0.5666, 0.6904]], "relaxed_in": "r²SCAN", "starting_structure": "a calculated one from the Materials Project"}, "values": {"has_imaginary_modes": null, "highest_frequency_cm-1": 623, "optical_frequencies_at_gamma_cm-1": [-15, 41, 91, 95, 98, 110, 110, 114, 117, 137, 145, 150, 152, 159, 161, 170, 172, 182, 186, 203, 204, 209, 214, 214, 253, 259, 264, 273, 275, 281, 283, 316, 319, 321, 340, 342, 361, 367, 370, 370, 371, 382, 398, 403, 413, 418, 438, 443, 479, 498, 511, 522, 534, 552, 564, 597, 601], "highest_longitudinal_frequency_at_gamma_cm-1": 623, "frequencies_at_zone_boundary_cm-1": {"q = (1/2, 0, 1/2)": [26, 26, 79, 79, 81, 81, 86, 86, 98, 98, 99, 99, 140, 140, 151, 151, 158, 158, 171, 171, 180, 180, 197, 197, 220, 220, 222, 222, 269, 269, 295, 295, 296, 296, 308, 308, 348, 348, 365, 365, 365, 365, 369, 369, 384, 384, 441, 441, 444, 444, 488, 488, 519, 519, 533, 533, 584, 584, 598, 598], "q = (0, 0, 1/2)": [41, 41, 65, 65, 77, 77, 79, 79, 101, 101, 111, 111, 131, 131, 149, 149, 159, 159, 185, 185, 190, 190, 204, 204, 226, 226, 228, 228, 249, 249, 272, 272, 292, 292, 323, 323, 332, 332, 362, 362, 365, 365, 375, 375, 422, 422, 438, 438, 456, 456, 458, 458, 485, 485, 496, 496, 596, 596, 610, 610], "q = (0, 1/2, 0)": [49, 49, 56, 56, 83, 83, 98, 98, 110, 110, 126, 126, 136, 136, 147, 147, 156, 156, 175, 175, 183, 183, 190, 190, 214, 214, 253, 253, 264, 264, 271, 271, 279, 279, 314, 314, 347, 347, 357, 357, 367, 367, 396, 396, 400, 400, 415, 415, 433, 433, 444, 444, 517, 517, 542, 542, 571, 571, 601, 601], "q = (1/2, 0, 0)": [54, 54, 68, 68, 73, 73, 83, 83, 113, 113, 125, 125, 126, 126, 141, 141, 142, 142, 178, 178, 188, 188, 211, 211, 224, 224, 238, 238, 254, 254, 268, 268, 298, 298, 318, 318, 323, 323, 360, 360, 377, 377, 391, 391, 412, 412, 432, 432, 451, 451, 471, 471, 497, 497, 502, 502, 592, 592, 614, 614], "q = (1/2, 1/2, 0)": [64, 64, 64, 64, 91, 91, 91, 91, 108, 108, 108, 108, 136, 136, 136, 136, 168, 168, 168, 168, 200, 200, 200, 200, 229, 229, 229, 229, 258, 258, 258, 258, 306, 306, 306, 306, 353, 353, 353, 353, 377, 377, 377, 377, 427, 427, 427, 427, 464, 464, 464, 464, 489, 489, 489, 489, 603, 603, 603, 603], "q = (0, 1/2, 1/2)": [72, 72, 75, 75, 78, 78, 93, 93, 102, 102, 106, 106, 121, 121, 145, 145, 152, 152, 169, 169, 196, 196, 204, 204, 224, 224, 240, 240, 245, 245, 271, 271, 288, 288, 320, 320, 352, 352, 353, 353, 362, 362, 373, 373, 438, 438, 445, 445, 450, 450, 466, 466, 469, 469, 487, 487, 601, 601, 605, 605], "q = (1/2, 1/2, 1/2)": [81, 81, 81, 81, 94, 94, 94, 94, 101, 101, 101, 101, 121, 121, 121, 121, 167, 167, 167, 167, 185, 185, 185, 185, 238, 238, 238, 238, 272, 272, 272, 272, 296, 296, 296, 296, 351, 351, 351, 351, 375, 375, 375, 375, 438, 438, 438, 438, 444, 444, 444, 444, 524, 524, 524, 524, 592, 592, 592, 592]}, "dispersion_cm-1": {"(ζ, 0, 0)": {"ζ = 0": [-15, 0, 0, 0, 41, 91, 95, 105, 110, 110, 114, 117, 137, 148, 150, 152, 159, 161, 170, 172, 183, 186, 203, 204, 214, 214, 223, 253, 259, 264, 275, 275, 281, 316, 319, 321, 340, 340, 342, 361, 367, 370, 370, 371, 397, 398, 403, 413, 418, 438, 463, 479, 498, 511, 534, 552, 564, 597, 601, 623], "ζ = 1/4*": [39, 41, 51, 54, 78, 78, 81, 96, 100, 114, 115, 120, 127, 136, 141, 145, 150, 157, 172, 181, 187, 195, 202, 203, 217, 221, 228, 255, 261, 263, 264, 267, 290, 309, 318, 321, 326, 332, 346, 369, 374, 374, 383, 400, 400, 403, 408, 413, 442, 443, 459, 480, 482, 498, 523, 541, 579, 596, 605, 621], "ζ = 1/2": [54, 54, 68, 68, 73, 73, 83, 83, 113, 113, 125, 125, 126, 126, 141, 141, 142, 142, 178, 178, 188, 188, 211, 211, 224, 224, 238, 238, 254, 254, 268, 268, 298, 298, 318, 318, 323, 323, 360, 360, 377, 377, 391, 391, 412, 412, 432, 432, 451, 451, 471, 471, 497, 497, 502, 502, 592, 592, 614, 614]}, "(0, ζ, 0)": {"ζ = 0": [0, 0, 0, 41, 79, 91, 98, 110, 110, 114, 117, 124, 137, 145, 152, 159, 161, 170, 172, 182, 185, 186, 203, 204, 209, 214, 215, 253, 259, 264, 273, 275, 281, 283, 316, 319, 321, 340, 361, 367, 370, 370, 371, 382, 398, 403, 413, 418, 419, 438, 443, 479, 510, 522, 534, 552, 564, 576, 597, 601], "ζ = 1/4*": [25, 30, 52, 53, 73, 82, 103, 106, 107, 109, 121, 127, 146, 146, 147, 152, 155, 159, 171, 181, 181, 187, 191, 199, 213, 214, 235, 256, 259, 266, 270, 276, 277, 281, 317, 317, 327, 345, 363, 367, 368, 369, 380, 388, 395, 401, 411, 423, 425, 433, 441, 469, 512, 521, 536, 549, 567, 574, 598, 601], "ζ = 1/2": [49, 49, 56, 56, 83, 83, 98, 98, 110, 110, 126, 126, 136, 136, 147, 147, 156, 156, 175, 175, 183, 183, 190, 190, 214, 214, 253, 253, 264, 264, 271, 271, 279, 279, 314, 314, 347, 347, 357, 357, 367, 367, 396, 396, 400, 400, 415, 415, 433, 433, 444, 444, 517, 517, 542, 542, 571, 571, 601, 601]}, "(0, 0, ζ)": {"ζ = 0": [-15, 0, 0, 0, 41, 91, 95, 98, 110, 110, 114, 117, 137, 145, 150, 152, 161, 170, 172, 182, 186, 195, 204, 209, 214, 214, 219, 253, 259, 264, 273, 275, 281, 283, 316, 319, 330, 340, 342, 361, 367, 370, 370, 382, 398, 403, 413, 418, 438, 443, 462, 479, 498, 511, 522, 534, 564, 597, 601, 617], "ζ = 1/4*": [12, 39, 43, 56, 73, 81, 88, 91, 99, 104, 117, 118, 120, 124, 150, 153, 158, 172, 176, 184, 191, 195, 204, 210, 216, 222, 224, 248, 249, 259, 266, 279, 285, 286, 323, 324, 324, 338, 345, 365, 374, 379, 382, 386, 389, 398, 400, 447, 450, 450, 463, 470, 493, 502, 503, 512, 586, 597, 604, 615], "ζ = 1/2": [41, 41, 65, 65, 77, 77, 79, 79, 101, 101, 111, 111, 131, 131, 149, 149, 159, 159, 185, 185, 190, 190, 204, 204, 226, 226, 228, 228, 249, 249, 272, 272, 292, 292, 323, 323, 332, 332, 362, 362, 365, 365, 375, 375, 422, 422, 438, 438, 456, 456, 458, 458, 485, 485, 496, 496, 596, 596, 610, 610]}}, "density_of_states": {"bin_width_cm-1": 40, "percent_of_modes": [1, 7, 12, 9, 9, 7, 8, 7, 6, 9, 6, 7, 5, 2, 4, 3], "percent_imaginary": "<0.1"}, "mean_frequency_cm-1": null, "zero_point_energy_meV_per_atom": null, "vibrational_entropy_J_per_K_mol_atoms": null, "isochoric_heat_capacity_J_per_K_mol_atoms": null}, "ground_state": {"method": "r²SCAN", "program": "our DFT code", "energy_above_hull_meV_per_atom": 17, "magnetic_order": "none"}, "notes_on_the_results": {"notes": ["The force constants are from frozen waves at 8 distinct wavevectors, on a superlattice that is at least 11 Å across. One more wave was calculated, where the interpolation was imaginary.", "It isn't settled whether any mode is imaginary. The lowest calculated mode is 15i cm⁻¹ at Γ. That mode's stiffness is within the calculation's noise of zero. It has 68% of its kinetic energy on O, 16% on Pb and 16% on Ca. O moves furthest.", "The sums over the modes don't count as values, since they need every mode to be real, which is in doubt. With every imaginary mode taken as a real one of the same size, the sums over the zone give a mean frequency of 284 cm⁻¹, a zero-point energy of 52.8 meV per atom, and at 298 K an entropy of 24.3 and a heat capacity of 20.8 J/(K·mol of atoms). The lowest gap in the spectrum runs from 552 to 564 cm⁻¹.", "The dispersion's lines are in the reciprocal axes of the conventional cell, and run from Γ up to the wave that doubles the primitive cell. A point with * is interpolated, which is least sure for the lowest branches, and can make a real mode imaginary. At ζ = 0 the longitudinal modes have their shift for that direction. Here the interpolation may well make the lowest modes too soft.", "The remaining notes are on the crystal's structure and ground state.", "The crystal lies 17 meV per atom above another structure of this formula, one from OQMD in space group R-3."]}, "run_times": {"this_property": ["Our DFT code, r²SCAN single point, 2 runs (20 atoms): 27 s (128 k-points) and 31 s (144 k-points) on 4 vCPUs (AMD EPYC).", "Our DFT code, r²SCAN single point, 89 runs: from 12 s (20 atoms, 128 k-points) to 3.2 min (160 atoms, 18 k-points) on 16 vCPUs, summing to 70 min.", "Our DFT code, r²SCAN DFPT permittivity and Born charges with their ground state (20 atoms, 90 k-points, further k-points of its own for the field's response): 84 s on 16 vCPUs (AMD EPYC).", "phonopy, phonon spectrum and thermal properties from given force constants (20 atoms): 4 s on 4 vCPUs (AMD EPYC).", "phonopy, phonon density of states from given force constants (20 atoms): 2 s on 4 vCPUs (AMD EPYC).", "phonopy, phonon dispersion from given force constants (20 atoms): 2 s on 4 vCPUs (AMD EPYC).", "Together these used 19 vCPU-hours."]}}